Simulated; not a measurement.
{"formula": "Pd8Te", "space_group": "I4/mmm", "property": "dilute substitutional solute", "of": {"solute": "Rh"}, "method": {"name": "r²SCAN supercell, relaxed in a fixed cell and corrected for its strain", "program": "dft", "known_error": "In pure non-magnetic metals, plain r²SCAN missed 22 measured heats of solution by 0.13 eV on average and up to 0.5, 32 changes of volume by 0.6 Å³ and up to 3.8, with transition metals' the worst, and 18 bindings with a vacancy by 0.07 eV and up to 0.2, and all three heats at saturation were 0.3 to 0.7 eV too high; no compound was checked."}, "notes": ["One atom of Rh took the place of one of Te or Pd in a supercell of 54 atoms that repeats every 9.3 Å, and the atoms were relaxed in the fixed cell. Each of three unlike sites was calculated.", "An element's sites are numbered in the order in which the structure lists them.", "The values leave out spin–orbit coupling."], "values": {"replaces": "Te", "heat_of_solution_from_its_element_eV": 0.27, "chemical_potential_of_the_replaced_atom_for_that_heat_from_its_element_eV": -1.25, "heat_of_solution_at_saturation_eV": 0.27, "change_of_volume_Å3_per_solute_atom": -6.7, "solute_moment_μB": 1.3}, "structure": {"cell": {"a": 8.32, "c": 4.049}, "sites": [["Pd", "8h", 0.3314, 0.3314, 0], ["Pd", "8i", 0.3343, 0, 0], ["Te", "2a", 0, 0, 0]], "relaxed_in": "r²SCAN", "starting_structure": "a calculated one from the Alexandria database"}, "ground_state": {"method": "r²SCAN", "program": "dft", "energy_above_hull_meV_per_atom": 12, "magnetic_order": "none"}, "notes_on_the_results": {"notes": ["Its heat of solution on Te is 0.27 eV, counted from fcc Rh (space group Fm-3m). That is for the growth of the host that favours the solute most, with a chemical potential, counted from the element at 0 K, of −1.25 eV for Te, in equilibrium with elemental Pd and solid Pd₅Te (structure by analogy). The heat would be 0.45 eV on Pd2 and 0.48 eV on Pd1, in the growth that favours each. None of the compounds of Rh that were calculated would form first in that growth, so the heat at saturation is the same. The higher the heat at saturation, the less dissolves.", "With the Rh on Te, relaxing moves the nearest atoms: 12 Pd by 0.04 Å inwards on average. The Rh stays on the site, and as nearest neighbours has 12 Pd at 2.78 Å. By the cell's stress and the host's bulk modulus, each atom of Rh would shrink the crystal by 6.7 Å³, or 43% of a mean atom's volume. For the fixed cell's strain, 0.02 eV has been taken off its energy there. The Rh has a moment of 1.30 μB. A real solute's may fluctuate or be screened, which this calculation can't show, and its size and heat depend on it. The cell has a net moment of 5.36 μB, along the solute's. The host's largest moments, up to 0.20 μB, are on 4 Pd at 2.8 Å from the solute's site.", "On Pd2 the Rh would change the volume by −1.2 Å³, has a moment of 0.45 μB, and has 1 Te at 2.70 Å and 11 Pd at 2.74 to 2.82 Å. On Pd1 it would change the volume by −1.1 Å³, has next to no moment, and has 2 Te at 2.71 Å and 10 Pd at 2.77 to 2.83 Å.", "No site between the atoms was calculated. Each cell was relaxed again after the Rh had been pushed 0.3 Å off its place, so that no symmetry could hold it. That gained no more than 0.02 eV. A lower form may still have been missed. Zero-point motion and the entropy of vibrations are left out."]}, "run_times": {"this_property": ["Choice of a supercell: 2 s on 16 vCPUs (AMD EPYC).", "r²SCAN single point (9 atoms, 1,050 k-points): 77 s on 4 vCPUs (AMD EPYC 9R45).", "r²SCAN single point, 8 runs: from 61 s (9 atoms, 1,050 k-points) to 35 min (54 atoms, 175 k-points, spin-polarised) on 16 vCPUs (Intel Xeon), summing to 58 min.", "r²SCAN relaxation in a fixed cell, 11 runs (54 atoms, 24 k-points): from 45 s (3 steps) to 6.9 min (spin-polarised, 5 steps) on 16 vCPUs, summing to 27 min.", "Together these used 23 vCPU-hours.", "Its runs, timed or not, include those on the perfect crystal, but not any shared ones behind its elements' energies and its competing phases."]}}